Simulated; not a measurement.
{"formula": "Sc4BiP3", "space_group": "P6_3/mmc", "property": "band gap", "method": {"name": "HSE06, without phonons or spin–orbit coupling, but for the values that name the coupling", "program": "dft", "known_error": "In our tests HSE06 closed several narrow gaps, of up to 0.3 eV, and an optical one of 0.75 eV. A zero can also be false where the real crystal has a lower symmetry."}, "structure": {"cell": {"a": 3.81, "c": 26.196}, "sites": [["Sc", "4e", 0, 0, 0.1696], ["Sc", "4f", "1/3", "2/3", 0.0567], ["Bi", "2c", "1/3", "2/3", 0.25], ["P", "2a", 0, 0, 0], ["P", "4f", "1/3", "2/3", 0.6167]], "relaxed_in": "r²SCAN", "starting_structure": "a guess, made by putting other elements into another crystal's structure, and relaxing or resizing it with learned potentials"}, "values": {"band_gap_eV": 0.0, "band_gap_with_spin_orbit_eV": 0.0}, "ground_state": {"method": "r²SCAN", "program": "dft", "energy_above_hull_meV_per_atom": 0, "band_gap_eV": 0.0, "band_gap_with_spin_orbit_eV": 0.0, "magnetic_order": "none"}, "notes_on_the_results": {"notes": ["When HSE06 is made self-consistent with spin–orbit coupling, there is still no gap."]}, "run_times": {"this_property": ["HSE06 single point with band energies (16 atoms, 49 k-points, bands at 6 k-points): 56 s on 16 vCPUs (AMD EPYC).", "r²SCAN+SOC single point with band energies (16 atoms, 162 k-points, with a search for the band edges over many further k-points): 25 s on 16 vCPUs (AMD EPYC).", "HSE06+SOC single point with band energies (16 atoms, 49 k-points, bands at 2 k-points): 3.0 min on 32 vCPUs (AMD EPYC).", "Together these used 1.9 vCPU-hours."]}}